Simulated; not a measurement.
{"formula": "ThNI", "space_group": "P4/nmm", "property": "point defect", "of": {"defect": "N on I's site"}, "method": {"name": "HSE06 supercell at one k-point, with the atoms held where r²SCAN+rVV10 left them after a search in PBEsol, and corrected for its size", "program": "VASP 6.6.1, with our DFT code for the band gap and the permittivities, and pydefect 0.10.1 for the correction", "known_error": "This sort of defect wasn't checked systematically, but donors' levels deeper than 0.1 eV were 0.3 eV from measured ones on average, and anion vacancies' 0.5 eV."}, "notes": ["Charges from +4 to −2 were calculated, in a supercell of 48 atoms whose images lie 11.6 Å apart. There, at one k-point, VASP relaxed 20 defect structures with PBEsol, and then, with r²SCAN+rVV10, the best at each charge that the defect held. A relaxation stops, often at its first step in the second functional, once it is predicted to gain under 4 meV more in the first or 8 meV in the second, and that gain is counted. One that runs out of steps may have up to 50 meV left. The size correction (after Kumagai and Oba) uses a static permittivity of 7 to 22 by axis.", "The remaining notes are on the crystal's structure and ground state.", "The gap in r²SCAN+rVV10 is typically 20 to 30% too narrow, by our tests.", "With spin–orbit coupling a gap in r²SCAN+rVV10 is usually too narrow, so it needn't be nearer the real one than the gap without."], "caution": "Some of these results are doubtful; see the notes after them.", "values": {"host_band_gap_eV": 3.71, "stable_charges": null, "transition_levels": [{"charges": "+4/0", "above_valence_band_eV": null, "below_conduction_band_eV": null}, {"charges": "0/-2", "above_valence_band_eV": 2.53, "below_conduction_band_eV": 1.18}]}, "structure": {"origin_choice": 2, "cell": {"a": 4.108, "c": 9.267}, "sites": [["Th", "2c", 0.25, 0.25, 0.1227], ["N", "2a", 0.75, 0.25, 0], ["I", "2c", 0.25, 0.25, 0.6643]], "relaxed_in": "r²SCAN+rVV10", "starting_structure": "a calculated one from the Materials Project"}, "ground_state": {"method": "r²SCAN+rVV10", "program": "our DFT code", "energy_above_hull_meV_per_atom": 0, "magnetic_order": "none"}, "notes_on_the_results": {"notes": ["VASP then ran HSE06 on seven of the defect's structures and on the perfect cell, with the atoms held. Those are the states that were stable in r²SCAN or might become so, and the hybrid hasn't tested any other charge. The valence-band top is the perfect cell's highest level, moved by r²SCAN's step from its k-point to the true top, and the gap of 3.7 eV is HSE06's by our DFT code. These values leave out spin–orbit coupling, which narrows the ground state's gap by 0.24 eV.", "The study in r²SCAN has these doubts. The closed shell at a charge of +2 came out unstable beside a stable open one, from whose structure it wasn't started. So a lower form or spin of it may have been missed, and its energy and levels aren't settled. The hybrid ran only on its structures, so a level beside a charge of +2 isn't settled here either.", "As the Fermi level rises through the gap, the defect's charge seems to go from +4 to 0, then −2. (+4/0) isn't settled, and came out 1.38 eV above the valence-band top and 2.34 eV below the conduction-band bottom. It takes more than one electron at once (negative U), and there the charge +3 lies 0.11 eV higher, +2 lies 0.32 eV higher and +1 lies 0.03 eV higher. (0/−2) lies 2.53 eV above the valence-band top and 1.18 eV below the conduction-band bottom. It takes more than one electron at once (negative U), and there the charge −1 lies 0.48 eV higher.", "Counting from the valence-band top, the study from r²SCAN+rVV10's energies, in the same gap, has (+4/+1) at 1.27 eV; (+1/0) at 1.29 eV; (0/−2) at 2.29 eV. Not all of that study's levels are settled.", "At a charge of −2, it has 5 Th at 2.26 to 3.47 Å, 4 N at 2.69 to 3.40 Å and 3 I at 3.70 to 4.25 Å, where I had 5 Th at 3.51 to 4.25 Å, 4 N at 3.73 Å and 8 I at 4.11 to 4.21 Å, and lies 1.4 Å off the site. At a charge of 0, it has 4 N at 1.52 to 3.36 Å, 3 Th at 2.34 to 2.48 Å and 1 I at 3.62 Å, where I had 5 Th at 3.51 to 4.25 Å, 4 N at 3.73 Å and 8 I at 4.11 to 4.21 Å, and lies 2.2 Å off the site. At a charge of +4, it has 3 N at 1.12 to 3.87 Å, 2 Th at 3.17 to 3.59 Å and 5 I at 3.62 to 4.26 Å, where I had 5 Th at 3.51 to 4.25 Å, 4 N at 3.73 Å and 8 I at 4.11 to 4.21 Å, and lies 0.6 Å off the site, and one N atom has moved 4.0 Å towards the defect's site.", "At a charge of +1, HSE06 leaves a force of 1.1 eV/Å, net of any in the perfect cell, on an atom of a localised state that misses being stable by 0.03 eV, so that state might gain up to some tenths of an eV by relaxing.", "Much of the conduction-band bottom lies on Th, whose 5f levels r²SCAN+rVV10 misplaces, so the defect's levels are less sure than usual.", "No charge more positive than +4 was calculated, though it may reach one, so a level may be missing. At a charge of 0 it has moved so far that it is really an interstitial beside a vacancy. Only the nearest neighbours are listed, so longer bonds may be left out.", "HSE06 often makes so wide a gap too narrow, by a few tenths of an eV or, in the widest, by over 2 eV, so levels may lie further from one edge or both than is given, and one just inside the true gap may be missed."]}, "run_times": {"this_property": ["Our DFT code, r²SCAN single point, 2 runs (6 atoms): 3 s (64 k-points) and 8 s (256 k-points) on 4 vCPUs (Intel Xeon).", "Our DFT code, r²SCAN single point with band energies, 3 runs (6 atoms): from 4 s (64 k-points, bands at 10 k-points) to 9 s (64 k-points, bands at 55 k-points) on 4 vCPUs (Intel Xeon), summing to 18 s.", "Our DFT code, HSE06 single point with band energies (6 atoms, 36 k-points, bands at 2 k-points): 18 s on 16 vCPUs (Intel Xeon).", "Our DFT code, r²SCAN DFPT Γ-point phonons, permittivity and Born charges with their ground state (6 atoms, 64 k-points, 64-point k-mesh for the field's response in a reduced basis): 2.0 min on 4 vCPUs (Intel Xeon).", "pydefect, finite-size charge corrections, 31 runs: 2 to 3 s each on 4 vCPUs (AMD EPYC), summing to 73 s.", "Its runs, timed or not, include those on the perfect crystal, and the semilocal search for the defect's structures."]}}